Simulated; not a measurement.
{"formula": "Sr3Au4In2Ga2", "space_group": "P-3m1", "property": "plasma frequency and Fermi velocity", "method": {"name": "r²SCAN", "program": "The DFT code and BoltzTraP2 26.3.1", "known_error": "In our tests on 28 metals, its plasma frequencies missed the measured ones by 13% in the median and were mostly too high, most of all in the magnets Fe and FeSn, at 1.7 and 2.6 times the measured."}, "notes": ["BoltzTraP2 interpolated the bands from 1664 irreducible k-points. The sums over the Fermi surface are at 300 K, without spin–orbit coupling. The plasma frequency is Drude's, unscreened. All electrons are taken to have one mean free path λ, which isn't calculated. Correlations that make electrons heavier are left out."], "structure": {"cell": {"a": 4.621, "c": 15.337}, "sites": [["Sr", "1a", 0, 0, 0], ["Sr", "2c", 0, 0, 0.2667], ["Au", "2d", "1/3", "2/3", 0.1316], ["Au", "2d", "1/3", "2/3", 0.6162], ["In", "2d", "1/3", "2/3", 0.4339], ["Ga", "2d", "1/3", "2/3", 0.8633]], "relaxed_in": "r²SCAN", "starting_structure": "a calculated one from the Alexandria database"}, "values": {"plasma_frequency_eV": 4.69, "rms_fermi_velocity_1e5_m_per_s": 6.53, "resistivity_times_mean_free_path_1e-16_ohm_m2": 16.3, "lowest_plasma_frequency_eV": 3.83, "highest_plasma_frequency_eV": 5.07, "resistivity_times_mean_free_path_along_best_axis_1e-16_ohm_m2": 14.3, "resistivity_times_mean_free_path_along_worst_axis_1e-16_ohm_m2": 22.3}, "ground_state": {"method": "r²SCAN", "program": "dft", "energy_above_hull_meV_per_atom": 67, "magnetic_order": "none"}, "notes_on_the_results": {"notes": ["The plasma frequency is 5.07 eV in the ab plane and 3.83 along c, with a root mean square of 4.69. On their own k-mesh, these sums have 0.51 states per eV and atom at the Fermi level.", "The resistivity times λ is 14.3 × 10⁻¹⁶ Ω m² in the ab plane and 22.3 along c, with a harmonic mean of 16.3."]}, "run_times": {"this_property": ["r²SCAN single point with band energies (11 atoms, 225 k-points, bands at 36 k-points): 26 s on 4 vCPUs (AMD EPYC).", "r²SCAN single point with band energies, 9 runs (11 atoms, 225 k-points): from 12 s (bands at 99 k-points) to 40 s (bands at 320 k-points) on 16 vCPUs (AMD EPYC), summing to 4.3 min.", "BoltzTraP2, band interpolation and Boltzmann transport, 5 runs (11 atoms, 9 bands): from 8 s (36 irreducible k-points) to 33 s (1,664 irreducible k-points) on 4 vCPUs (AMD EPYC), summing to 78 s.", "Together these used 77 vCPU-minutes."]}}